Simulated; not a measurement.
{"material": "amorphous Si₀.₇Mg₀.₃O₁.₇ on monolayer MoS₂", "family": "amorphous insulators on monolayer channels", "design": {"channel": "MoS2", "host": "Si", "guest": "Mg", "share": 0.3, "nitrogen": 0}, "what": "one cell of amorphous Si₀.₇Mg₀.₃O₁.₇", "formula": "Mg13O75Si31", "method": "Quenched from the melt with the learned potential PET-MAD, which also gave the vibrations, and relaxed with its cell in r²SCAN (our DFT code). The gap with vibrations is from one snapshot, so its difference from the gap at rest is noisy. A gap is at Γ. It passes over one filled level for every 20 anions, and up to as many empty ones that are spread over fewer than ten atoms. The optical permittivity is from r²SCAN in VASP.", "check_against_measurements": {"summary": "This method failed its check, against 20 barriers for holes by photoemission on MoS₂ and WS₂ of one or more layers. A change of insulator was 1.31 eV off (root mean square), where 0.5 was allowed and predicting no change gives 1.28. The values were 1.0 eV off, and the worst, one each of TiO₂ and ZnO, 2.5 eV. Three changes of channel on silica were 0.95 eV off, against 0.57. Six conduction edges by internal photoemission were from 0.4 eV too low to 1.4 eV too high. These figures are from before hydrogen was tethered to the anions in the melt. The channel's gap, which the barrier for electrons subtracts, is unchecked, as are the density, the permittivity and the bonds.", "properties": {}}, "caveats": ["By our own rule, a cell is partly crystallised if its cations' strongest Bragg peak is over half a perfect crystal's. Glassy ones have 0.15 to 0.4 of it, and some lie between.", "The hybrid's gaps of these glasses can miss those of real films by about 2 eV either way. Silica's is 9.9 eV against a measured 8.9 (Afanas'ev and Stesmans, 2000)."], "quench_ps": 14.7, "partly_crystallised": false, "density_g_cm3": 2.385, "optical_permittivity_zz": 2.257, "gap_ev": {"r2scan": 4.798, "hse06": 5.893, "dielectric_dependent_pbe0": 8.581, "dielectric_dependent_pbe0_with_vibrations": 8.368}, "cations": {"Mg": {"anions_around": 4.538, "median_bond_angstrom": 2.015}, "Si": {"anions_around": 4.0, "median_bond_angstrom": 1.621}}, "largest_force_left_ev_angstrom": 0.018, "structure_from_learned_potential": {"lattice_angstrom": [[11.826, 0.0, 0.0], [0.0, 11.826, 0.0], [0.0, 0.0, 11.826]], "sites_fractional": [["O", 0.4492, 0.5785, 0.3219], ["O", 0.0003, 0.0892, 0.6505], ["O", 0.755, 0.7378, 0.4693], ["O", 0.4291, 0.2644, 0.777], ["Si", 0.3717, 0.8081, 0.7422], ["Si", 0.1176, 0.7801, 0.6996], ["Mg", 0.6506, 0.5231, 0.099], ["Si", 0.8172, 0.6182, 0.4538], ["O", 0.2499, 0.0275, 0.4111], ["O", 0.1599, 0.5667, 0.3366], ["O", 0.0361, 0.9943, 0.4442], ["Si", 0.7129, 0.0918, 0.9495], ["Si", 0.9415, 0.6289, 0.2282], ["O", 0.0599, 0.4866, 0.5268], ["Mg", 0.7889, 0.0381, 0.2036], ["Si", 0.7772, 0.8587, 0.8747], ["Mg", 0.9413, 0.0907, 0.8184], ["O", 0.3691, 0.3688, 0.2978], ["O", 0.2857, 0.4474, 0.4932], ["Mg", 0.1331, 0.3289, 0.9966], ["O", 0.0367, 0.7331, 0.2156], ["Si", 0.131, 0.0162, 0.3478], ["O", 0.4216, 0.0601, 0.8766], ["Si", 0.4635, 0.4019, 0.7959], ["O", 0.2637, 0.0081, 0.0085], ["O", 0.4538, 0.0329, 0.4953], ["Si", 0.017, 0.2306, 0.6341], ["O", 0.0639, 0.3089, 0.1498], ["O", 0.775, 0.3055, 0.3802], ["O", 0.801, 0.403, 0.8183], ["O", 0.8908, 0.1839, 0.1818], ["O", 0.7394, 0.9924, 0.3684], ["O", 0.6939, 0.9668, 0.8939], ["Si", 0.9356, 0.3797, 0.8241], ["O", 0.4493, 0.657, 0.5256], ["O", 0.2503, 0.7966, 0.6787], ["O", 0.1952, 0.2044, 0.8953], ["O", 0.8282, 0.6825, 0.1763], ["O", 0.1345, 0.9062, 0.2607], ["Si", 0.0275, 0.868, 0.1738], ["Si", 0.731, 0.7565, 0.1126], ["Si", 0.5022, 0.1455, 0.8103], ["O", 0.6811, 0.0999, 0.0827], ["Si", 0.3821, 0.9548, 0.9597], ["O", 0.6204, 0.6128, 0.6517], ["O", 0.7467, 0.1436, 0.5355], ["O", 0.6427, 0.9398, 0.5634], ["O", 0.9921, 0.5179, 0.1721], ["Si", 0.7931, 0.2719, 0.5133], ["O", 0.0611, 0.8602, 0.0398], ["Si", 0.519, 0.99, 0.6067], ["Si", 0.0246, 0.1794, 0.1738], ["Si", 0.166, 0.0887, 0.9626], ["O", 0.9224, 0.6221, 0.366], ["O", 0.7287, 0.5236, 0.4118], ["O", 0.2917, 0.0834, 0.6346], ["O", 0.9818, 0.3798, 0.9501], ["O", 0.8669, 0.5798, 0.5819], ["Si", 0.3276, 0.0902, 0.5061], ["Mg", 0.1763, 0.7296, 0.313], ["O", 0.6768, 0.3536, 0.0194], ["Si", 0.996, 0.5515, 0.6272], ["O", 0.1624, 0.354, 0.366], ["Si", 0.6967, 0.428, 0.9087], ["O", 0.3383, 0.2215, 0.4617], ["O", 0.1429, 0.2702, 0.6337], ["O", 0.4389, 0.4773, 0.6837], ["O", 0.6073, 0.1724, 0.8932], ["O", 0.83, 0.144, 0.9149], ["Si", 0.2965, 0.3364, 0.4089], ["O", 0.7718, 0.4476, 0.203], ["O", 0.5996, 0.4094, 0.808], ["O", 0.4681, 0.4746, 0.1271], ["Si", 0.9878, 0.9771, 0.5689], ["Mg", 0.5788, 0.2295, 0.0604], ["O", 0.9317, 0.2673, 0.5347], ["O", 0.3517, 0.8554, 0.8677], ["Mg", 0.1415, 0.4441, 0.2086], ["O", 0.0763, 0.1153, 0.0611], ["O", 0.6949, 0.8675, 0.1861], ["O", 0.4248, 0.2706, 0.0534], ["O", 0.05, 0.8769, 0.633], ["O", 0.0888, 0.7874, 0.8335], ["Si", 0.484, 0.6057, 0.6475], ["Mg", 0.2569, 0.2069, 0.7328], ["O", 0.9081, 0.9171, 0.8688], ["Si", 0.4352, 0.6979, 0.3929], ["Mg", 0.6858, 0.8355, 0.3507], ["Mg", 0.7136, 0.4814, 0.6821], ["Mg", 0.6915, 0.7661, 0.6226], ["O", 0.8548, 0.9507, 0.5611], ["O", 0.9202, 0.939, 0.1964], ["O", 0.4275, 0.6841, 0.7455], ["Si", 0.7477, 0.0134, 0.5004], ["Mg", 0.9013, 0.3741, 0.1208], ["O", 0.7064, 0.554, 0.9479], ["O", 0.4002, 0.4429, 0.9095], ["Si", 0.4672, 0.4586, 0.2661], ["O", 0.6152, 0.684, 0.1198], ["O", 0.0964, 0.1271, 0.2792], ["O", 0.9879, 0.4759, 0.7397], ["O", 0.7557, 0.7935, 0.7626], ["O", 0.5312, 0.7822, 0.3414], ["Mg", 0.5258, 0.8192, 0.1715], ["Si", 0.3815, 0.3968, 0.0416], ["O", 0.5454, 0.0929, 0.6927], ["O", 0.4605, 0.8846, 0.6698], ["O", 0.2499, 0.4213, 0.0735], ["Si", 0.1608, 0.4779, 0.4383], ["O", 0.4569, 0.9113, 0.0598], ["O", 0.5845, 0.398, 0.3005], ["Si", 0.0362, 0.8866, 0.9096], ["Si", 0.7197, 0.4174, 0.3239], ["O", 0.9617, 0.258, 0.7611], ["O", 0.7829, 0.7875, 0.9906], ["O", 0.0899, 0.0114, 0.8726], ["O", 0.3162, 0.7543, 0.3729], ["O", 0.7303, 0.3561, 0.5923], ["O", 0.0708, 0.6617, 0.6524]]}, "structure_after_r2scan": {"lattice_angstrom": [[12.002, 0.076, 0.056], [0.076, 11.914, 0.271], [0.056, 0.271, 11.626]], "sites_fractional": [["O", 0.4309, 0.5926, 0.3101], ["O", 0.9863, 0.0911, 0.6469], ["O", 0.7574, 0.7362, 0.4681], ["O", 0.4334, 0.2605, 0.771], ["Si", 0.3681, 0.8033, 0.742], ["Si", 0.1165, 0.7825, 0.7022], ["Mg", 0.6526, 0.517, 0.1018], ["Si", 0.8229, 0.6193, 0.4545], ["O", 0.2514, 0.0231, 0.4155], ["O", 0.1689, 0.5697, 0.3361], ["O", 0.0353, 0.0053, 0.4421], ["Si", 0.7094, 0.0883, 0.9504], ["Si", 0.9516, 0.6346, 0.2316], ["O", 0.0693, 0.4942, 0.5323], ["Mg", 0.7922, 0.0345, 0.2049], ["Si", 0.7812, 0.8602, 0.8741], ["Mg", 0.935, 0.0935, 0.8174], ["O", 0.3889, 0.3728, 0.3108], ["O", 0.2883, 0.4419, 0.5014], ["Mg", 0.1306, 0.3157, 0.9994], ["O", 0.0453, 0.7358, 0.2196], ["Si", 0.1358, 0.018, 0.349], ["O", 0.4195, 0.0552, 0.8757], ["Si", 0.4653, 0.3942, 0.7945], ["O", 0.2573, 0.0047, 0.004], ["O", 0.4542, 0.0322, 0.4945], ["Si", 0.0072, 0.2308, 0.626], ["O", 0.053, 0.3155, 0.1594], ["O", 0.7536, 0.3076, 0.3785], ["O", 0.7996, 0.3982, 0.8203], ["O", 0.8973, 0.164, 0.1915], ["O", 0.7325, 0.9915, 0.3658], ["O", 0.696, 0.9643, 0.8976], ["Si", 0.933, 0.3759, 0.8241], ["O", 0.4535, 0.6517, 0.5229], ["O", 0.2482, 0.7916, 0.6788], ["O", 0.1998, 0.2061, 0.8831], ["O", 0.8369, 0.6856, 0.1829], ["O", 0.1341, 0.9089, 0.2651], ["Si", 0.0286, 0.8706, 0.1807], ["Si", 0.7369, 0.7523, 0.1151], ["Si", 0.501, 0.1401, 0.8082], ["O", 0.6802, 0.0942, 0.0861], ["Si", 0.3747, 0.949, 0.9573], ["O", 0.621, 0.6128, 0.6568], ["O", 0.7444, 0.1389, 0.533], ["O", 0.6426, 0.9362, 0.5651], ["O", 0.0029, 0.5296, 0.1696], ["Si", 0.7807, 0.2699, 0.513], ["O", 0.0603, 0.8716, 0.0439], ["Si", 0.5196, 0.9856, 0.6074], ["Si", 0.0256, 0.1827, 0.1774], ["Si", 0.1659, 0.0926, 0.9555], ["O", 0.9318, 0.6219, 0.3714], ["O", 0.7394, 0.5248, 0.4128], ["O", 0.2927, 0.0768, 0.6392], ["O", 0.9805, 0.3736, 0.9512], ["O", 0.8703, 0.5781, 0.5851], ["Si", 0.3279, 0.0848, 0.5076], ["Mg", 0.1832, 0.7322, 0.3154], ["O", 0.6696, 0.3494, 0.0274], ["Si", 0.9993, 0.5556, 0.6305], ["O", 0.1729, 0.3598, 0.3657], ["Si", 0.6939, 0.4221, 0.9115], ["O", 0.3364, 0.2173, 0.4639], ["O", 0.133, 0.2623, 0.6165], ["O", 0.444, 0.4756, 0.6814], ["O", 0.6018, 0.1662, 0.8941], ["O", 0.8225, 0.1438, 0.9118], ["Si", 0.3034, 0.3376, 0.4133], ["O", 0.7872, 0.4535, 0.2], ["O", 0.5987, 0.4036, 0.8116], ["O", 0.4493, 0.482, 0.1186], ["Si", 0.9834, 0.9805, 0.567], ["Mg", 0.5761, 0.2223, 0.0657], ["O", 0.9184, 0.2738, 0.5298], ["O", 0.3457, 0.8521, 0.8666], ["Mg", 0.1431, 0.4446, 0.2076], ["O", 0.0841, 0.1395, 0.0544], ["O", 0.6952, 0.8624, 0.1816], ["O", 0.4257, 0.2693, 0.0658], ["O", 0.0516, 0.8823, 0.6329], ["O", 0.0906, 0.7943, 0.8387], ["Si", 0.4864, 0.6047, 0.65], ["Mg", 0.2506, 0.2071, 0.7192], ["O", 0.9088, 0.9207, 0.8679], ["Si", 0.4315, 0.7032, 0.3922], ["Mg", 0.6821, 0.8361, 0.3499], ["Mg", 0.7105, 0.4752, 0.6798], ["Mg", 0.6947, 0.7621, 0.6253], ["O", 0.8547, 0.948, 0.5557], ["O", 0.9164, 0.9281, 0.2072], ["O", 0.4252, 0.6796, 0.7468], ["Si", 0.7455, 0.0107, 0.4988], ["Mg", 0.9148, 0.4001, 0.1135], ["O", 0.7056, 0.5472, 0.9453], ["O", 0.3949, 0.4321, 0.9049], ["Si", 0.4629, 0.4756, 0.2587], ["O", 0.6254, 0.6773, 0.1234], ["O", 0.1121, 0.1301, 0.2731], ["O", 0.9899, 0.475, 0.7439], ["O", 0.7615, 0.8008, 0.7599], ["O", 0.5303, 0.7822, 0.3393], ["Mg", 0.5311, 0.812, 0.166], ["Si", 0.376, 0.3918, 0.0423], ["O", 0.546, 0.0851, 0.6925], ["O", 0.4584, 0.8793, 0.6688], ["O", 0.2443, 0.4088, 0.0724], ["Si", 0.1683, 0.4792, 0.4416], ["O", 0.4471, 0.9011, 0.0598], ["O", 0.5933, 0.4415, 0.2759], ["Si", 0.0357, 0.8932, 0.9103], ["Si", 0.7236, 0.4289, 0.319], ["O", 0.9607, 0.2589, 0.7581], ["O", 0.7892, 0.7809, 0.9893], ["O", 0.0841, 0.02, 0.8718], ["O", 0.3148, 0.7649, 0.3836], ["O", 0.7176, 0.3471, 0.5969], ["O", 0.0653, 0.6672, 0.6592]]}, "run_times": ["r²SCAN and HSE06 on the channel in our DFT code, 2 runs (3 to 12 atoms): 8 to 30 s each on 16 vCPUs (AMD EPYC, Intel Xeon).", "melt, quench and vibrations of the glass with PET-MAD, 6 runs (119 atoms): 2,478 to 2,575 s each on 4 vCPUs (AMD EPYC).", "r²SCAN relaxation of the glass in our DFT code, 6 runs (119 atoms): 84 to 289 s each on 16 vCPUs (AMD EPYC).", "levels of the glass in our DFT code, once with HSE06 and twice with dielectric-dependent PBE0, 6 runs (119 atoms): 257 to 471 s each on 16 vCPUs (AMD EPYC, Intel Xeon).", "melt and quench of the film with PET-MAD, 16 runs (147 atoms): 1,114 to 2,959 s each on 4 vCPUs (AMD EPYC, Intel Xeon).", "relaxation of the sheet on the film with PET-MAD and D3, 16 runs (183 atoms): 528 to 905 s each on 4 vCPUs (AMD EPYC).", "r²SCAN+rVV10 relaxation of the stack in our DFT code, 16 runs (183 atoms): 61 to 139 s each on 16 vCPUs (AMD EPYC)."]}